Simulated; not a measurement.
{"formula": "CoRh2Pd", "space_group": "R3m", "property": "magnetocrystalline anisotropy and orbital moments", "method": {"name": "r²SCAN with spin–orbit coupling, in the projected form, by second variation, summed by tetrahedra", "program": "dft", "known_error": "On 20 ferromagnetic metals in our tests, given their measured structures and orders, it had the measured easy direction for 16 and the anisotropy constant within a factor of two for 10, but another order can reverse its sign. r²SCAN has no unique form for spins that can tilt. On 60 random magnets with small cells, in the DFT code but with smearing, older PAW data and coarser k-meshes, the spin–orbit part in its multicollinear form, which we trust less, differed from the projected form's by a median of 21%, and had the other sign for 6. In the projected form, second variation came within 10% of self-consistent runs for 56 of the 58 of those that had both."}, "notes": ["These values belong to the calculated collinear order, which may well not be the real one, and another order would have others.", "The anisotropy is for 0 K, and includes the dipolar energy. We haven't tested the orbital moments against measurements.", "An element's sites are numbered as they come in the structure.", "The remaining notes are on the crystal's structure and ground state.", "r²SCAN puts the magnetic metals Cr, Fe and Co too low in energy beside many of their compounds, so one that has been made can seem unstable, most of all where that element is among its competing phases.", "r²SCAN can give a metal moments that are too large, or that the real one lacks, and can choose the wrong order."], "caution": "The crystal's structure or ground state is in some doubt; see the notes after the results.", "structure": {"cell": {"a": 2.682, "c": 26.004}, "sites": [["Co", "3a", 0, 0, 0], ["Rh", "3a", 0, 0, 0.2559], ["Rh", "3a", 0, 0, 0.4109], ["Pd", "3a", 0, 0, 0.8335]], "relaxed_in": "r²SCAN", "starting_structure": "a calculated one from the Alexandria database"}, "values": {"anisotropy_constant_MJ_per_m3": 0.55, "anisotropy_energy_meV_per_magnetic_atom": 0.19, "easy_axis": "c", "direction_is_clear_of_the_k_point_error": true, "orbital_moments_μB": {"spins along c": {"Co": 0.101, "Rh1": 0.039, "Rh2": 0.023, "Pd": 0.016}, "spins along a": {"Co": 0.082, "Rh1": 0.051, "Rh2": 0.038, "Pd": 0.017}}}, "ground_state": {"method": "r²SCAN", "program": "dft", "energy_above_hull_meV_per_atom": 42, "magnetic_order": "antiferromagnetic", "kind_of_order_is_decided_in_this_method": false}, "notes_on_the_results": {"notes": ["In the calculated order, spins are parallel out to 8.05 Å, and opposed in all of the Co–Co pairs at 8.81 Å and in all at 9.20 Å. The real crystal's pattern can be another.", "Spin–orbit coupling is added to the collinear state by second variation. In r²SCAN the spin moments within atomic spheres are Co ±2.23, Rh1 ±0.73, Rh2 ±0.47, Pd ±0.15 μB. The magnetic atoms are taken to be those of Co.", "The easy axis is c. Spins at right angles to it, along a, cost 0.185 meV per magnetic atom more, so K = 0.55 MJ/m³, to within about 0.23 from the k-points and how they are summed.", "In meV per magnetic atom, the energy along a less that along c is made of +0.293 from spin–orbit coupling in second variation with smearing, +0.018 from removing the smearing and −0.126 from the dipolar fields between the atoms (without a sample's shape). Half the change in each element's spin–orbit energy is Co +0.054, Rh +0.174, Pd +0.086. That splits what two elements cause together equally between them, and would add up to the first part if second order were exact.", "Orbital moments are means over a site's atoms, projected on orthogonalised (Löwdin) atomic orbitals, in second variation, and positive where parallel to the atom's spin.", "The dipolar part is summed over the spin density of the run without spin–orbit coupling. It leaves out each atom's field on itself, taking an atom to be all the points that lie nearest to it. With touching spheres as the atoms, it would be −0.125 meV per magnetic atom, in place of −0.126.", "In its projected form, r²SCAN sees the spin density only along the direction that is being tested, so a tilt of the spins away from that direction has no exchange field.", "The finest k-mesh has 10,584 points. The directions' energies are summed on it by tetrahedra, which have no smearing but converge more slowly with the k-mesh. The density, the spin and orbital moments and the elements' shares have a Gaussian smearing of 0.1 eV. The PAW data and the cutoff, of 561 eV, are the defaults of the DFT code.", "The remaining notes are on the crystal's structure and ground state.", "The magnetic order is undecided, since the lowest states are too close to rank with confidence."]}, "run_times": {"this_property": ["r²SCAN single point (8 atoms, 392 k-points, spin-polarised): 21 s on 4 vCPUs (Intel Xeon).", "NumPy and SciPy, dipolar sum over the spin density: 2 s on 4 vCPUs (Intel Xeon).", "r²SCAN single point with force-theorem magnetic anisotropy, continued from the converged state, 3 runs (8 atoms, 392 k-points, spin-polarised): from 89 s to 13 min (10,584-point k-mesh for the non-self-consistent bands) on 4 vCPUs (Intel Xeon), summing to 19 min.", "Together these used 79 vCPU-minutes."]}}